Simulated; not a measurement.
{"formula": "Sc9Hf2Zr", "space_group": "P4/mmm", "property": "magnetic moments under pressure", "method": {"name": "r²SCAN, from cells of slightly less and more volume with the shape and atoms relaxed, at 0 K", "program": "dft", "known_error": "In our tests of r²SCAN on three strongly magnetic metals, the net moment's fall with pressure was within 12% of the measured one in two of them, but three times too small in YFe₂, and in 29 crystals whose d ln m/d ln V was 1 or more, another meta-GGA found no magnetic order in half, and typically differed by a factor of two in the rest."}, "notes": ["The values leave out spin–orbit coupling.", "The remaining notes are on the crystal's structure and ground state.", "r²SCAN can give a metal moments that are too large, or that the real one lacks, and can choose the wrong order."], "caution": "The crystal's structure or ground state is in some doubt; see the notes after the results.", "structure": {"cell": {"a": 4.683, "c": 13.19}, "sites": [["Sc", "1a", 0, 0, 0], ["Sc", "2e", 0, 0.5, 0.5], ["Sc", "2g", 0, 0, 0.3334], ["Sc", "4i", 0, 0.5, 0.1682], ["Hf", "2h", 0.5, 0.5, 0.3336], ["Zr", "1c", 0.5, 0.5, 0]], "relaxed_in": "r²SCAN", "starting_structure": "a calculated one from the Alexandria database"}, "values": {"log_moment_slope_with_log_volume": 0.74, "hydrostatic_bulk_modulus_GPa": 63.6}, "ground_state": {"method": "r²SCAN", "program": "dft", "energy_above_hull_meV_per_atom": 113, "magnetic_order": "ferrimagnetic", "kind_of_order_is_decided_in_this_method": false}, "notes_on_the_results": {"notes": ["With 2% less and more volume (steps of 0.02 in ln V), and the shape and atoms relaxed, in the same magnetic order, the pressure changes by +1.31 and −1.23 GPa, which is a bulk modulus of 63.6 GPa. Each 1% of volume changes a by 0.35% and c by 0.30%.", "The integral of the spin density's size, which is 0.61 μB per atom, changes by −1.67% when squeezed and by +1.31% when stretched, so d ln m/d ln V is 0.74. The net moment changes by −0.005 and +0.005 μB per formula unit.", "The remaining notes are on the crystal's structure and ground state.", "In its magnetic order, a distortion shifts atoms by up to 0.02 Å, which is averaged out in the structure that is given."]}, "run_times": {"this_property": ["r²SCAN relaxation in a fixed cell, 7 runs (12 atoms, 324 k-points, spin-polarised): from 68 s (1 step) to 2.0 min (3 steps) on 16 vCPUs (Intel Xeon), summing to 10 min."]}}